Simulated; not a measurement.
{"formula": "Ca3PI3", "space_group": "P2_1/m", "property": "electric field gradients and quadrupole couplings", "method": {"name": "r²SCAN+rVV10", "program": "dft", "known_error": "In our tests on 74 crystals, 83 quadrupole couplings of various elements lay typically 10% from the measured ones, and within 25% four times in five, though small ones can be far off."}, "notes": ["The gradients are for atoms at rest. Vzz is the tensor's principal value of largest size. A coupling is the size of eQVzz/h, for the isotope's tabulated quadrupole moment Q (Stone, IAEA, INDC(NDS)-0833, 2021). A site's number counts its element's sites in the structure's order.", "Spin–orbit coupling is left out, which can move the gradients at and beside I. In our tests it moved some heavy elements' by next to nothing, and Bi's in Bi₂Se₃ by over half.", "The remaining notes are on the crystal's structure and ground state.", "The gap in r²SCAN+rVV10 is typically 20 to 30% too narrow, by our tests."], "structure": {"cell": {"a": 8.801, "b": 4.329, "c": 12.248, "beta": 91.3}, "sites": [["Ca", "2e", 0.0908, 0.25, 0.3909], ["Ca", "2e", 0.1299, 0.25, 0.8556], ["Ca", "2e", 0.6645, 0.25, 0.3717], ["P", "2e", 0.125, 0.25, 0.625], ["I", "2e", 0.1291, 0.25, 0.124], ["I", "2e", 0.6216, 0.25, 0.6298], ["I", "2e", 0.6195, 0.25, 0.119]], "relaxed_in": "r²SCAN+rVV10", "starting_structure": "a calculated one from the Alexandria database"}, "values": {"sites": {"Ca1": {"Vzz_1e21_V_per_m2": 1.31, "asymmetry": 0.18, "isotope": "43Ca", "quadrupole_coupling_size_MHz": 1.3, "highest_NQR_line_MHz": 0.277}, "Ca2": {"Vzz_1e21_V_per_m2": -1.11, "asymmetry": 0.28, "isotope": "43Ca", "quadrupole_coupling_size_MHz": 1.1, "highest_NQR_line_MHz": 0.233}, "Ca3": {"Vzz_1e21_V_per_m2": -1.35, "asymmetry": 0.61, "isotope": "43Ca", "quadrupole_coupling_size_MHz": 1.33, "highest_NQR_line_MHz": 0.274}, "P": {"Vzz_1e21_V_per_m2": 0.53, "asymmetry": 0.23}, "I1": {"Vzz_1e21_V_per_m2": 8.24, "asymmetry": 0.2, "Vzz_axis": "towards a neighbouring Ca", "isotope": "127I", "quadrupole_coupling_size_MHz": 137, "highest_NQR_line_MHz": 40.8}, "I2": {"Vzz_1e21_V_per_m2": -8.37, "asymmetry": 0.44, "Vzz_axis": "at 15° to its shortest bond (to Ca)", "isotope": "127I", "quadrupole_coupling_size_MHz": 139, "highest_NQR_line_MHz": 40.4}, "I3": {"Vzz_1e21_V_per_m2": 2.94, "asymmetry": 0.07, "Vzz_axis": "at 46° to its shortest bond (to Ca)", "isotope": "127I", "quadrupole_coupling_size_MHz": 48.9, "highest_NQR_line_MHz": 14.7}}}, "ground_state": {"method": "r²SCAN+rVV10", "program": "dft", "energy_above_hull_meV_per_atom": 10, "magnetic_order": "none"}, "notes_on_the_results": {"notes": ["By Löwdin's projections, I1's p orbital along the axis of Vzz holds 1.78 electrons, and the two across it 1.82 each on average; I2's p orbital along the axis of Vzz holds 1.83 electrons, and the two across it 1.79 each on average; I3's p orbital along the axis of Vzz holds 1.80 electrons, and the two across it 1.81 each on average. These counts move charge from anions to cations, so they compare only between sites with like neighbours, and to about 0.03 electron. In our tests an imbalance of under 0.2 electron followed the gradient poorly.", "The remaining notes are on the crystal's structure and ground state.", "The crystal lies 10 meV per atom above another structure of this formula, a measured one (COD 1521110) in space group I4_132."]}, "run_times": {"this_property": ["r²SCAN+rVV10 single point with electric field gradients (14 atoms, 84 k-points): 14 s on 16 vCPUs (Intel Xeon).", "r²SCAN+rVV10 single point (14 atoms, 84 k-points): 9 s on 16 vCPUs (AMD EPYC).", "Together these used 6.1 vCPU-minutes."]}}